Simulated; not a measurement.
{"formula": "HfZr3O8", "space_group": "P1", "property": "Pockels effect", "method": {"name": "r²SCAN perturbation theory for χ⁽²⁾, the Raman tensors, the Born charges and the vibrations at Γ, in a clamped cell at 0 K and at low optical frequency", "program": "The DFT code, with our own scripts for combining those by Veithen, Gonze and Ghosez's formula", "known_error": "In our tests on ten bulk crystals with gaps over 1.5 eV in r²SCAN, a main entry was typically 16% from the measured one and 0.6 to 1.3 times it, but three or four times off against films of AlN and GaN, and other entries were rougher."}, "notes": ["r is in Voigt's notation, with x, y and z along a, b and c. Symmetry gives the entries that aren't listed, and all change sign in the inverted crystal.", "Each largest value is over all polarisations of the light and directions of the field. The field's sense, which isn't given, is the one that makes r positive, and its parts' signs follow that.", "A field E changes the refractive index n by −n³rE/2.", "The electrons' and the ions' parts are given for the six largest entries only.", "The values leave out spin–orbit coupling.", "The remaining notes are on the crystal's structure and ground state.", "The gap in r²SCAN is typically 20 to 30% too narrow, by our tests."], "structure": {"cell": {"a": 5.062, "b": 5.088, "c": 5.276, "alpha": 89.92, "beta": 89.98, "gamma": 89.85}, "sites": [["Hf", "1a", 0, 0, 0], ["Zr", "1a", 0.0015, 0.4996, 0.5627], ["Zr", "1a", 0.534, 0.9992, 0.501], ["Zr", "1a", 0.5339, 0.4999, 0.0624], ["O", "1a", 0.1996, 0.8585, 0.6688], ["O", "1a", 0.2, 0.3551, 0.8999], ["O", "1a", 0.3337, 0.8597, 0.1672], ["O", "1a", 0.3392, 0.361, 0.4006], ["O", "1a", 0.732, 0.7508, 0.8025], ["O", "1a", 0.7329, 0.2495, 0.7626], ["O", "1a", 0.8059, 0.7519, 0.3005], ["O", "1a", 0.807, 0.2502, 0.261]], "relaxed_in": "r²SCAN", "starting_structure": "an ordered model of a disordered alloy, made by putting other elements into a structure from the Materials Project or the Crystallography Open Database and relaxing it with the learned potential PET-OMat"}, "values": {"largest_r_pm_per_V": 8.51, "largest_n3r_pm_per_V": 90.8, "largest_n3r_over_the_permittivity_along_the_field_pm_per_V": 3.49, "of_the_largest_r": {"light_polarised": "along c", "field": "at θ = 88° from z and φ = −89° from x", "electrons_part_pm_per_V": 0.92, "ions_part_pm_per_V": 7.59, "clamped_permittivity_along_the_field": 26.0, "vibrations_that_give_most": [{"frequency_cm-1": 124, "part_pm_per_V": 4.36, "kinetic_energy": "68% on O, 21% on Zr and 11% on Hf"}, {"frequency_cm-1": 316, "part_pm_per_V": 2.59, "kinetic_energy": "75% on O and 19% on Zr"}]}, "r_pm_per_V": {"r32": 8.5, "r22": -7.87, "r12": 2.72, "r43": 2.12, "r61": 1.33, "r33": -0.33, "r11": -0.26, "r13": 0.2, "r63": -0.15, "r62": 0.14, "r21": -0.13, "r51": 0.13, "r41": -0.13, "r52": -0.1, "r31": -0.09, "r23": -0.06, "r42": -0.03, "r53": 0.02}, "electrons_parts_pm_per_V": {"r32": 0.92, "r22": -1.51, "r12": 0.47, "r43": 0.91, "r61": 0.5, "r33": -0.03}, "ions_parts_pm_per_V": {"r32": 7.58, "r22": -6.35, "r12": 2.24, "r43": 1.21, "r61": 0.83, "r33": -0.3}, "refractive_indices_for_light_polarised": {"at θ = 4° from z and φ = −74° from x": 2.201, "at θ = 86° from z and φ = 92° from x": 2.211, "at θ = 89° from z and φ = −178° from x": 2.265}}, "ground_state": {"method": "r²SCAN", "program": "dft", "energy_above_hull_meV_per_atom": 18, "magnetic_order": "none"}, "notes_on_the_results": {"notes": ["The electrons' response keeps r²SCAN's own gap, which is about 4.5 eV on its k-mesh, though a mesh can miss the band edges. The cell is clamped, as above its acoustic resonances, so the part that a piezoelectric strain adds is left out.", "The product n³r is largest for about the same light and field as r.", "The ratio of n³r to the clamped permittivity along the field is largest for about the same light and field as r."]}, "run_times": {"this_property": ["r²SCAN DFPT Raman tensors and χ⁽²⁾ with their ground state (12 atoms, 3×3×3 k-mesh, 4×4×4 k-mesh for the density and further k-points of its own for the field's response): 60 s on 16 vCPUs (AMD EPYC).", "r²SCAN DFPT Γ-point phonons, permittivity and Born charges with their ground state (12 atoms, 72 k-points, further k-points of its own for the field's response): 3.4 min on 4 vCPUs (Intel Xeon Platinum 8259CL).", "Together these used 29 vCPU-minutes."]}}